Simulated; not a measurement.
{"formula": "Ga2GeSe6", "space_group": "C2/c", "property": "band gap", "method": {"name": "HSE06, without phonons or spin–orbit coupling, but for the values that name the coupling", "program": "dft", "known_error": "In our tests on 150 semiconductors to which it gave 1 to 4 eV, HSE06 missed the measured gap by 0.3 eV on average, and was up to about 1 eV too narrow in ionic ones."}, "notes": ["HSE06's band edges were sought on its k-mesh, at points where the ground state's bands lie at or near their edges, and where its own levels pointed to a narrower gap. So a place that symmetry doesn't fix is usually taken from those bands, and is only rough.", "Coordinates of k are in the reciprocal axes of the conventional cell."], "caution": "The crystal's structure or ground state is in some doubt; see the notes after the results.", "values": {"band_gap_eV": 2.35, "gap_type": "indirect", "valence_top_at": "near k = (0.17, 0, −0.15)", "conduction_bottom_at": "near k = (0.46, 0, −0.12)", "least_direct_gap_eV": 2.4, "least_direct_gap_at": "near k = (0.38, 0, −0.14)", "band_gap_with_spin_orbit_eV": 2.34}, "structure": {"cell": {"a": 11.463, "b": 16.368, "c": 5.704, "beta": 108.71}, "sites": [["Ga", "8f", 0.2159, 0.1537, 0.4686], ["Ge", "4e", 0, 0.3415, 0.25], ["Se", "8f", 0.0753, 0.0806, 0.1472], ["Se", "8f", 0.117, 0.2673, 0.6209], ["Se", "8f", 0.1577, 0.4162, 0.1695]], "relaxed_in": "r²SCAN+rVV10", "starting_structure": "a calculated one from the Alexandria database"}, "ground_state": {"method": "r²SCAN+rVV10", "program": "dft", "energy_above_hull_meV_per_atom": 84, "band_gap_eV": 1.71, "magnetic_order": "none"}, "notes_on_the_results": {"notes": ["At their nearest, the two edges' k-points lie 0.19 Å⁻¹ apart.", "The gap with spin–orbit coupling is HSE06's, less the 0.01 eV that the coupling takes from the gap in r²SCAN on this structure.", "The remaining notes are on the crystal's structure and ground state.", "The crystal's relaxation moved far from the starting structure."]}, "run_times": {"this_property": ["HSE06 single point with band energies (18 atoms, 24 k-points, bands at 7 k-points): 45 s on 32 vCPUs (AMD EPYC).", "r²SCAN single point (18 atoms, 24 k-points): 17 s on 4 vCPUs (AMD EPYC).", "r²SCAN single point (18 atoms, 72 k-points): 12 s on 16 vCPUs (AMD EPYC).", "r²SCAN single point with band energies, 3 runs (18 atoms, 24 k-points): from 14 s (bands at 47 k-points) to 20 s (bands at 71 k-points) on 16 vCPUs (AMD EPYC), summing to 48 s.", "r²SCAN+SOC single point with band energies (18 atoms, 24 k-points, with a search for the band edges over many further k-points): 51 s on 16 vCPUs (AMD EPYC).", "Together these used 55 vCPU-minutes.", "Of these, the runs added for a study of the band edges with spin–orbit coupling (methods run: r²SCAN, r²SCAN+SOC) used 31 vCPU-minutes.", "A calculation may also rest on runs that weren't added for it."]}}